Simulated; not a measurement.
{"formula": "Ni16GeP5", "space_group": "P-1", "property": "plasma frequency and Fermi velocity", "method": {"name": "r²SCAN", "program": "The DFT code and BoltzTraP2 26.3.1", "known_error": "In our tests on 28 metals, its plasma frequencies missed the measured ones by 13% in the median and were mostly too high, most of all in the magnets Fe and FeSn, at 1.7 and 2.6 times the measured."}, "notes": ["BoltzTraP2 interpolated the bands from 3782 irreducible k-points. The sums over the Fermi surface are at 300 K, without spin–orbit coupling. The plasma frequency is Drude's, unscreened. All electrons are taken to have one mean free path λ, which isn't calculated. Correlations that make electrons heavier are left out."], "structure": {"cell": {"a": 6.52, "b": 6.643, "c": 6.7, "alpha": 98.89, "beta": 102.54, "gamma": 119.28}, "sites": [["Ni", "2i", 0.009, 0.6994, 0.1677], ["Ni", "2i", 0.0388, 0.6994, 0.8017], ["Ni", "2i", 0.1726, 0.1281, 0.4044], ["Ni", "2i", 0.2071, 0.5127, 0.6005], ["Ni", "2i", 0.2803, 0.1345, 0.8016], ["Ni", "2i", 0.393, 0.421, 0.1482], ["Ni", "2i", 0.4124, 0.7704, 0.39], ["Ni", "2i", 0.4357, 0.0509, 0.1615], ["Ge", "1a", 0, 0, 0], ["P", "1h", 0.5, 0.5, 0.5], ["P", "2i", 0.1713, 0.8338, 0.5316], ["P", "2i", 0.3305, 0.6691, 0.9955]], "relaxed_in": "r²SCAN", "starting_structure": "a calculated one from the Materials Project"}, "values": {"plasma_frequency_eV": 2.26, "rms_fermi_velocity_1e5_m_per_s": 2.14, "resistivity_times_mean_free_path_1e-16_ohm_m2": 22.1, "lowest_plasma_frequency_eV": 1.63, "highest_plasma_frequency_eV": 2.73, "resistivity_times_mean_free_path_along_best_axis_1e-16_ohm_m2": 16.2, "resistivity_times_mean_free_path_along_worst_axis_1e-16_ohm_m2": 38.2}, "ground_state": {"method": "r²SCAN", "program": "dft", "energy_above_hull_meV_per_atom": 0, "magnetic_order": "none"}, "notes_on_the_results": {"notes": ["The plasma frequency is 2.73 eV at 11° from [10−1], 2.29 at 14° from the normal to the ac plane and 1.63 at 8° from [101], with a root mean square of 2.26. On their own k-mesh, these sums have 0.46 states per eV and atom at the Fermi level.", "The resistivity times λ is 16.2 × 10⁻¹⁶ Ω m² at 10° from [10−1], 20.8 at 13° from the normal to the ac plane and 38.2 at 8° from [101], with a harmonic mean of 22.1."]}, "run_times": {"this_property": ["r²SCAN single point with band energies, 15 runs (22 atoms, 6×6×6 k-mesh): from 44 s to 2.6 min (both of those: bands at 320 k-points) on 16 vCPUs, summing to 21 min.", "BoltzTraP2, band interpolation and Boltzmann transport, 3 runs (22 atoms, 8 bands): from 4 s (172 irreducible k-points) to 9 s (1,376 irreducible k-points) on 4 vCPUs (AMD EPYC), summing to 18 s.", "BoltzTraP2, band interpolation and Boltzmann transport (22 atoms, 8 bands, 3,782 irreducible k-points): 37 s on 32 vCPUs (AMD EPYC).", "Together these used 6.0 vCPU-hours."]}}